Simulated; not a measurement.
{"formula": "MnSO4", "space_group": "Pnma", "property": "band gap and magnetic moments under pressure", "method": {"name": "r²SCAN+U (U = 1.7 eV on Mn), from cells of slightly less and more volume with the shape and atoms relaxed, at 0 K", "program": "dft", "known_error": "In our tests of r²SCAN on nine mostly stiff crystals without moments, the gap's dE/d ln V was on average 1.0 eV from the measured one and its dE/dP 7 meV per GPa, though a soft crystal's error per GPa can be many times that, and those tests say nothing of a magnet's slopes."}, "notes": ["The remaining notes are on the crystal's structure and ground state.", "In our tests on oxides of divalent Mn or Ni, the gap in r²SCAN with a U was mostly too narrow, by up to 1.8 eV.", "r²SCAN+U can choose the wrong magnetic order, or give one to a crystal that really has none."], "caution": "The crystal's structure or ground state is in some doubt; see the notes after the results.", "structure": {"cell": {"a": 8.852, "b": 6.98, "c": 4.832}, "sites": [["Mn", "4a", 0, 0, 0], ["S", "4c", 0.1796, 0.25, 0.4838], ["O", "4c", 0.1264, 0.25, 0.7759], ["O", "4c", 0.349, 0.25, 0.4734], ["O", "8d", 0.1272, 0.0747, 0.3469]], "relaxed_in": "r²SCAN+U (U = 1.7 eV on Mn)", "starting_structure": "a calculated one from the Open Quantum Materials Database"}, "values": {"gap_slope_with_pressure_meV_per_GPa": 16.1, "gap_slope_with_log_volume_eV": -1.08, "least_direct_gap_slope_with_log_volume_eV": -1.05, "log_moment_slope_with_log_volume": 0.06, "hydrostatic_bulk_modulus_GPa": 66.8}, "ground_state": {"method": "r²SCAN+U", "program": "dft", "energy_above_hull_meV_per_atom": 0, "band_gap_eV": 4.69, "magnetic_order": "antiferromagnetic"}, "notes_on_the_results": {"notes": ["With 2% less and more volume (steps of 0.02 in ln V), and the shape and atoms relaxed, in the same magnetic order, the pressure changes by +1.39 and −1.28 GPa, which is a bulk modulus of 66.8 GPa. Each 1% of volume changes a by 0.09%, b by 0.44% and c by 0.47%.", "The r²SCAN+U gap changes by +21 meV when squeezed and by −22 meV when stretched, so dE/d ln V is −1.08 eV and dE/dP is 16.1 meV per GPa.", "The least direct gap changes by +21 meV when squeezed and by −21 meV when stretched, so its dE/d ln V is −1.05 eV and its dE/dP is 15.8 meV per GPa.", "The integral of the spin density's size, which is 0.82 μB per atom, changes by −0.11% when squeezed and by +0.11% when stretched, so d ln m/d ln V is 0.06.", "The remaining notes are on the crystal's structure and ground state.", "In rougher runs, whose k-points may differ, another magnetic order lies only 2.7 meV per Mn above the one that is given, and has a gap in r²SCAN+U that is about 0.4 eV narrower."]}, "run_times": {"this_property": ["r²SCAN+U relaxation in a fixed cell, 6 runs (24 atoms, 144 k-points, spin-polarised): from 31 s (2 steps) to 64 s (6 steps) on 16 vCPUs (AMD EPYC), summing to 4.9 min.", "r²SCAN+U single point with band energies, 3 runs (24 atoms, 144 k-points, spin-polarised): from 25 s (bands at 51 k-points) to 27 s (bands at 58 k-points) on 16 vCPUs (AMD EPYC), summing to 78 s.", "Together these used 99 vCPU-minutes."]}}